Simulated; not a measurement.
{"formula": "Rb2Tl2RhO6", "space_group": "C2/m", "property": "Bader charges", "method": {"name": "r²SCAN, with Bader's analysis of the density", "program": "our DFT code", "known_error": "In our tests on over 100 crystals, our DFT code's and VASP's mean charges of an element differed by 0.01 e in the median, and by about 0.3 e at most, in perchlorates, where our DFT code's match a calculation with all the electrons."}, "notes": ["A Bader charge is not an oxidation state: in a salt it's usually smaller, and in an alloy it also counts how the atoms share the space.", "Our own script averages the atoms' charges, and gives any maximum of the density on a bond between two like atoms of a non-metal or metalloid to those atoms.", "Electrons between the atoms, as in an electride, count as an atom's unless the density has a maximum there.", "The values leave out spin–orbit coupling.", "The remaining notes are on the crystal's structure and ground state.", "Without a U, r²SCAN can turn an insulating oxide or halide with moments into a metal.", "The magnetic orders were compared without spin–orbit coupling, which is strong on Rh, and can change which is lowest.", "r²SCAN can give a metal moments that are too large, or that the real one lacks, and can choose the wrong order."], "caution": "The crystal's structure or ground state is in some doubt; see the notes after the results.", "values": {"mean_charges_e": {"Rb": 0.86, "Tl": 1.44, "Rh": 1.66, "O": -1.04}, "mean_basin_volumes_Å3": {"Rb": 24.2, "Tl": 17.3, "Rh": 10.9, "O": 14.3}}, "structure": {"cell": {"a": 5.83, "b": 9.904, "c": 6.724, "beta": 107.05}, "sites": [["Rb", "4g", 0, 0.1704, 0], ["Tl", "4h", 0, 0.3354, 0.5], ["Rh", "2c", 0, 0, 0.5], ["O", "4i", 0.2316, 0, 0.3321], ["O", "8j", 0.2022, 0.1466, 0.6681]], "relaxed_in": "r²SCAN", "starting_structure": "a calculated one from the Alexandria database"}, "ground_state": {"method": "r²SCAN", "program": "our DFT code", "energy_above_hull_meV_per_atom": 3, "magnetic_order": "ferromagnetic", "kind_of_order_is_decided_in_this_method": false}, "notes_on_the_results": {"notes": ["The basins leave out 3% of the cell, where the density is under 0.001 electrons per bohr³.", "The remaining notes are on the crystal's structure and ground state.", "The magnetic order is undecided, since the lowest states are too close to rank with confidence.", "The ground state's Fermi level lies about 0.4 eV below a gap of about 0.8 eV, with 1 hole between them for every 11 atoms."]}, "run_times": {"this_property": ["Our DFT code, r²SCAN single point with Bader charges (11 atoms, 504 k-points, spin-polarised): 46 s on 16 vCPUs (Intel Xeon)."]}}